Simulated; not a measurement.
{"formula": "IrInGe", "space_group": "Pnma", "property": "Bader charges", "method": {"name": "r²SCAN, with Bader's analysis of the density", "program": "our DFT code", "known_error": "In our tests on over 100 crystals, our DFT code's and VASP's mean charges of an element differed by 0.01 e in the median, and by about 0.3 e at most, in perchlorates, where our DFT code's match a calculation with all the electrons."}, "notes": ["A Bader charge is not an oxidation state: in a salt it's usually smaller, and in an alloy it also counts how the atoms share the space.", "Our own script averages the atoms' charges, and gives any maximum of the density on a bond between two like atoms of a non-metal or metalloid to those atoms.", "Electrons between the atoms, as in an electride, count as an atom's unless the density has a maximum there.", "The values leave out spin–orbit coupling."], "caution": "The crystal's structure or ground state is in some doubt; see the notes after the results.", "structure": {"cell": {"a": 6.739, "b": 3.814, "c": 8.139}, "sites": [["Ir", "4c", 0.2227, 0.25, 0.1376], ["In", "4c", 0.4613, 0.25, 0.8426], ["Ge", "4c", 0.3567, 0.25, 0.4403]], "relaxed_in": "r²SCAN", "starting_structure": "a calculated one from the Alexandria database"}, "values": {"mean_charges_e": {"Ir": -1.16, "In": 0.76, "Ge": 0.4}, "mean_basin_volumes_Å3": {"Ir": 21.3, "In": 16.5, "Ge": 14.5}}, "ground_state": {"method": "r²SCAN", "program": "our DFT code", "energy_above_hull_meV_per_atom": 56, "magnetic_order": "none"}, "notes_on_the_results": {"notes": ["The remaining notes are on the crystal's structure and ground state.", "Another structure of this formula, one built by analogy with a form of PtInGe, in space group P4/nmm, lies 26 meV per atom below the crystal."]}, "run_times": {"this_property": ["Our DFT code, r²SCAN single point with Bader charges (12 atoms, 420 k-points): 77 s on 4 vCPUs (Intel Xeon)."]}}